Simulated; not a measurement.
{"formula": "Nd4PdO7", "space_group": "P-1", "property": "orbital make-up of the electronic states", "method": {"name": "r²SCAN, with Löwdin's projections of the states", "program": "our DFT code", "known_error": "In our tests on 61 crystals, our DFT code and VASP agreed within 0.05 eV on a centre and 1 point on a share nine times in ten, but another choice of orbitals often changes a share by 10 to 60% of itself, and typically moves a centre by 0.1 eV, or by 0.3 for an early metal's d and 0.7 for a metal's p."}, "notes": ["Our DFT code projects the states on free atoms' orbitals, made orthogonal by Löwdin's method, and our own script averages over energy, so counts and shares are approximate.", "A shell's centre is the mean energy of the middle 80% of its filled states, over all its element's atoms, and its marks are the means around their 10% and 90% points. Its count includes its share of the bonds, so a formally empty shell has one too.", "What a shell has below the lowest energy that is counted, as in the 2s bands of N, O and F, is left out, so its count can be short.", "Energies are from the valence-band top, and states are counted down to −12 eV. A shell may have gaps between its marks, so its centre is a mean and needn't be a level. Weight in a distant band can pull a mark far out, and the centre too.", "The shares of the highest filled and the lowest empty state are means over any states that are degenerate with them. Those within 0.3 eV can differ, since a flatter band nearby can outweigh that state.", "The rest of the states lies in shells that aren't named, such as most elements' outer s, or in no orbital, as between the atoms. Most metals' empty p shells aren't projected on, so their neighbours' counts and shares take in part of that weight.", "The d shell of Nd is wide enough to take in part of the neighbours' states, so its weight in the filled states can be too high.", "The remaining notes are on the crystal's structure and ground state.", "Nd is calculated as trivalent, with its 4f electrons held in the core, so their moment and levels are left out. Its PAW file is pslibrary's, regenerated with an added f projector that was set by agreement with VASP.", "In our tests on compounds of Rh, Ir, Pd, Pt or Au with oxygen or a halogen, the gap in r²SCAN was typically 30 to 50% narrower than HSE06's, which may itself be too wide."], "structure": {"cell": {"a": 6.978, "b": 7.308, "c": 7.952, "alpha": 69.51, "beta": 71.87, "gamma": 84.02}, "sites": [["Nd", "2i", 0.2098, 0.6052, 0.2688], ["Nd", "2i", 0.2073, 0.6284, 0.7853], ["Nd", "2i", 0.3323, 0.172, 0.6218], ["Nd", "2i", 0.3625, 0.142, 0.1447], ["Pd", "1a", 0, 0, 0], ["Pd", "1b", 0, 0, 0.5], ["O", "2i", 0.0499, 0.9355, 0.2576], ["O", "2i", 0.1529, 0.4163, 0.0958], ["O", "2i", 0.1553, 0.4599, 0.5998], ["O", "2i", 0.2603, 0.8603, 0.9187], ["O", "2i", 0.2925, 0.9268, 0.4925], ["O", "2i", 0.4392, 0.3399, 0.2982], ["O", "2i", 0.4917, 0.2111, 0.8241]], "relaxed_in": "r²SCAN", "starting_structure": "a calculated one from the Materials Project"}, "values": {"filled_shells": {"Nd 5d": {"electrons_per_atom": 1.3, "centre_eV": -2.48, "lower_mark_eV": -3.9, "upper_mark_eV": -1.2}, "Pd 4d": {"electrons_per_atom": 8.6, "centre_eV": -2.22, "lower_mark_eV": -4.7, "upper_mark_eV": -0.2}, "O 2p": {"electrons_per_atom": 4.9, "centre_eV": -2.04, "lower_mark_eV": -4.0, "upper_mark_eV": -0.6}}, "shares_within_0.3_eV_of_the_valence_band_top_percent": {"O 2p": 55, "Pd 4d": 39, "Nd 5d": 3, "the rest": 3}, "shares_within_0.3_eV_of_the_conduction_band_bottom_percent": {"Pd 4d": 51, "O 2p": 33, "Nd 5d": 4, "the rest": 13}, "shares_of_the_highest_filled_state_percent": {"O 2p": 66, "Pd 4d": 30, "Nd 5d": 1, "the rest": 2}, "shares_of_the_lowest_empty_state_percent": {"Pd 4d": 53, "O 2p": 29, "Nd 5d": 6, "the rest": 12}}, "ground_state": {"method": "r²SCAN", "program": "our DFT code", "energy_above_hull_meV_per_atom": 4, "magnetic_order_without_4f_moments": "none"}, "run_times": {"this_property": ["Our DFT code, r²SCAN single point with density of states (24 atoms, 4×4×4 k-mesh, 576-point k-mesh for the density of states): 1.9 min on 16 vCPUs (AMD EPYC)."]}}